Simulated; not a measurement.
{"material": "amorphous Al₇₇Ge₁₃B₁₀ oxide", "family": "silicate glasses and oxynitrides", "design": {"base": "Al", "second": "B", "second_percent": 10, "third": "Ge", "third_percent": 13, "fourth": null, "fourth_percent": 0, "nitrogen": 0}, "nominal_atomic_percent": {"Al": 30.02, "B": 3.9, "Ge": 5.07, "O": 61.01}, "method": "One cell of this glass, which learned potentials quenched from the melt and DFT then relaxed. One cell's values scatter about the glass's. Springs kept the hot anions from pairing. So fast a quench leaves more disorder than a real glass has, and the composition may really crystallise or unmix. VASP then calculated the cells in r²SCAN+rVV10 at one k-point, without spin. A cell counts as relaxed if no force is over 0.15 eV/Å. A learned potential proposes how the ions follow a strain or a field, and directions in which it slides are pinned. That can leave one cell's modulus a fifth too high. The moduli are Voigt's averages, an upper bound. Neighbours are counted within 1.32 times the cation's usual distance to its three nearest anions, and their means are over the cations. The mean bond length averages each kind of bond's median. The formation energy is from the elements' crystals and molecules, whose runs had their own cutoff and k-meshes, with no correction. The electrons' responses are plain r²SCAN's. The spectrum is of independent electrons on a finer mesh, with the empty bands raised by HSE06's shift. Tauc's line is fitted where α is 30,000 to 200,000 per cm, and no gap is given where it ends well below the cells' lowest transitions. The index is at 633 nm, from ε∞ in a finite field, with that spectrum's dispersion.", "check_against_measurements": {"summary": "Against measurements on dense films and bulk glasses of oxides and oxynitrides, this method's mean error, and its root-mean-square error in a change, were: density 1% low and 5% (45 cases); Young's modulus 18% low and 21% (29 cases); index 1% high and 3% (34 cases); dielectric constant κ 3% low and 37% (76 cases); Tauc gap 13% low and 23% (31 cases, and 1 with no value). Over amorphous materials of all sorts, they were 1% high and 2% for 50 bond lengths, and 1% high and 13% for 53 coordination numbers. No formation energy or thermal conductivity was compared.", "properties": {"density": {"bar": "met", "least_change_taken_as_resolved": "12%"}, "Young's modulus": {"bar": "missed, with an error in a change of 21% (23% among films), against a bar of 11% and 64% for predicting no change", "least_change_taken_as_resolved": "26%"}, "refractive index": {"bar": "missed, with an error in a change of 4.1% among films, against a bar of 3.5% and 19% for predicting no change", "least_change_taken_as_resolved": "7%"}, "dielectric constant κ": {"bar": "missed, with an error in a change of 37% (45% among films), against a bar of 15% and 90% for predicting no change", "least_change_taken_as_resolved": "57%"}, "Tauc gap": {"bar": "missed, with an error in a change of 23%, against a bar of 9% and 39% for predicting no change", "least_change_taken_as_resolved": "26%"}, "mean bond length": {"bar": "missed, with an error in a change of 2.7% among films, against a bar of 2% and 22% for predicting no change", "least_change_taken_as_resolved": "4%"}, "mean coordination number": {"bar": "missed, with an error in a change of 13% (15% among films), against a bar of 10% and 69% for predicting no change", "least_change_taken_as_resolved": "17%"}}}, "atoms_in_the_cell": {"Al": 30, "B": 4, "Ge": 5, "O": 61}, "density_g_per_cm3": 3.484, "youngs_modulus_gpa": 151.176, "mean_coordination": 4.641, "mean_bond_length_angstrom": 1.791, "formation_energy_ev_per_atom": -2.927, "static_dielectric_constant": 9.029, "refractive_index": 1.703, "tauc_gap_ev": 5.286, "bulk_modulus_gpa": 120.386, "shear_modulus_gpa": 58.563, "electronic_dielectric_constant": 2.856, "hse06_gap_between_levels_at_gamma_ev": 4.891, "failures": [], "structure_from_the_learned_potential": {"cubic_cell_side_angstrom": 10.157, "positions_angstrom": {"Al": [[2.765, 7.867, 1.618], [5.546, 0.833, 9.351], [1.382, 8.478, 6.496], [6.657, 2.135, 3.186], [4.318, 7.192, 9.431], [7.133, 8.625, 10.118], [0.35, 1.06, 6.367], [9.615, 7.813, 1.62], [10.033, 8.41, 4.442], [2.939, 3.324, 6.424], [2.904, 5.192, 3.902], [5.848, 4.304, 10.112], [6.333, 4.516, 5.432], [9.022, 1.887, 1.811], [9.195, 4.203, 9.547], [8.098, 0.215, 7.71], [4.216, 9.006, 6.841], [0.202, 1.622, 9.396], [5.214, 6.07, 2.313], [3.746, 3.365, 2.108], [9.104, 5.303, 5.312], [0.921, 5.326, 7.786], [6.683, 7.599, 7.349], [0.541, 3.269, 4.309], [2.944, 1.018, 7.911], [1.315, 0.724, 2.238], [8.299, 4.874, 2.511], [5.517, 8.781, 4.44], [3.286, 4.195, 9.12], [7.522, 7.106, 3.821]], "B": [[2.941, 7.487, 4.61], [7.421, 2.733, 9.165], [1.863, 9.315, 9.506], [7.385, 9.609, 2.732]], "Ge": [[4.199, 0.61, 2.134], [7.949, 2.405, 6.084], [4.281, 5.772, 6.874], [9.679, 7.605, 8.72], [1.166, 5.268, 1.108]], "O": [[7.563, 2.101, 7.872], [3.941, 7.393, 7.645], [7.455, 4.203, 9.179], [9.722, 2.408, 5.576], [10.088, 9.042, 2.798], [4.781, 0.13, 0.575], [5.92, 8.775, 6.261], [2.106, 4.476, 2.334], [1.989, 0.567, 9.364], [8.913, 7.113, 5.033], [4.439, 4.689, 3.165], [4.12, 3.852, 0.486], [5.15, 2.255, 2.355], [1.078, 7.02, 1.408], [3.367, 6.224, 5.321], [8.619, 2.35, 10.044], [7.758, 0.791, 2.636], [8.336, 8.319, 7.691], [4.614, 0.312, 7.923], [0.154, 0.983, 0.911], [3.468, 2.704, 8.184], [6.606, 2.707, 4.856], [0.227, 9.594, 5.713], [2.87, 8.431, 9.896], [1.95, 5.268, 9.707], [2.624, 9.568, 2.211], [8.706, 7.818, 0.083], [5.732, 7.245, 3.536], [0.34, 4.93, 6.228], [4.661, 4.121, 6.115], [9.695, 4.603, 3.764], [9.815, 0.715, 7.97], [8.575, 6.689, 2.451], [6.081, 6.129, 6.506], [7.441, 8.952, 3.951], [2.974, 6.992, 3.241], [1.52, 7.712, 4.922], [2.8, 1.805, 2.165], [6.122, 2.464, 9.726], [7.9, 3.149, 2.396], [0.446, 3.335, 8.829], [4.716, 5.358, 8.85], [7.061, 8.91, 1.641], [1.994, 1.744, 6.508], [7.104, 10.112, 9.176], [3.783, 8.578, 5.042], [9.671, 4.635, 1.079], [2.658, 4.875, 7.419], [6.05, 7.68, 9.083], [0.572, 8.865, 9.499], [9.607, 5.797, 8.8], [6.47, 5.244, 1.356], [5.208, 0.049, 3.464], [7.26, 5.313, 4.092], [7.914, 4.233, 6.273], [4.233, 6.925, 1.054], [0.293, 1.937, 3.116], [0.872, 7.227, 7.565], [2.532, 9.513, 7.189], [2.257, 3.706, 4.75], [7.938, 0.63, 6.016]]}}, "structure_relaxed_by_dft": {"cubic_cell_side_angstrom": 10.147, "positions_angstrom": {"Al": [[2.763, 7.857, 1.612], [5.541, 0.833, 9.341], [1.384, 8.471, 6.484], [6.651, 2.137, 3.174], [4.311, 7.186, 9.418], [7.115, 8.61, 10.111], [0.349, 1.061, 6.362], [9.603, 7.815, 1.617], [10.0, 8.409, 4.442], [2.942, 3.322, 6.407], [2.893, 5.186, 3.891], [5.844, 4.304, 10.096], [6.324, 4.51, 5.416], [9.014, 1.882, 1.81], [9.193, 4.187, 9.541], [8.091, 0.206, 7.701], [4.212, 9.002, 6.834], [0.219, 1.604, 9.397], [5.211, 6.059, 2.311], [3.737, 3.36, 2.103], [9.099, 5.295, 5.324], [0.939, 5.341, 7.786], [6.686, 7.593, 7.329], [0.537, 3.263, 4.302], [2.948, 1.021, 7.898], [1.304, 0.707, 2.255], [8.287, 4.874, 2.508], [5.512, 8.776, 4.441], [3.283, 4.191, 9.103], [7.511, 7.093, 3.824]], "B": [[2.928, 7.478, 4.599], [7.415, 2.725, 9.161], [1.866, 9.305, 9.495], [7.381, 9.599, 2.73]], "Ge": [[4.19, 0.612, 2.131], [7.931, 2.398, 6.077], [4.279, 5.767, 6.864], [9.673, 7.595, 8.717], [1.163, 5.271, 1.099]], "O": [[7.547, 2.096, 7.865], [3.929, 7.391, 7.636], [7.453, 4.203, 9.173], [9.709, 2.406, 5.572], [10.076, 9.048, 2.796], [4.781, 0.122, 0.572], [5.913, 8.766, 6.251], [2.103, 4.469, 2.322], [1.992, 0.573, 9.352], [8.892, 7.1, 5.046], [4.43, 4.683, 3.159], [4.111, 3.858, 0.482], [5.142, 2.254, 2.343], [1.073, 7.024, 1.4], [3.355, 6.214, 5.314], [8.613, 2.34, 10.039], [7.749, 0.792, 2.633], [8.332, 8.313, 7.678], [4.618, 0.313, 7.91], [0.159, 0.974, 0.915], [3.474, 2.702, 8.166], [6.593, 2.705, 4.845], [0.224, 9.587, 5.712], [2.873, 8.417, 9.884], [1.956, 5.281, 9.684], [2.619, 9.552, 2.21], [8.69, 7.808, 0.084], [5.726, 7.24, 3.53], [0.342, 4.923, 6.24], [4.66, 4.113, 6.097], [9.682, 4.602, 3.771], [9.803, 0.72, 7.966], [8.574, 6.689, 2.458], [6.081, 6.127, 6.485], [7.439, 8.938, 3.954], [2.966, 6.98, 3.228], [1.505, 7.707, 4.907], [2.783, 1.804, 2.172], [6.112, 2.462, 9.728], [7.896, 3.149, 2.392], [0.471, 3.317, 8.854], [4.719, 5.351, 8.832], [7.051, 8.902, 1.639], [1.997, 1.743, 6.492], [7.1, 10.097, 9.168], [3.777, 8.567, 5.041], [9.657, 4.632, 1.083], [2.662, 4.869, 7.41], [6.043, 7.673, 9.061], [0.575, 8.855, 9.494], [9.613, 5.784, 8.804], [6.471, 5.235, 1.359], [5.199, 0.054, 3.47], [7.244, 5.304, 4.073], [7.902, 4.232, 6.264], [4.232, 6.91, 1.052], [0.285, 1.933, 3.118], [0.883, 7.224, 7.559], [2.528, 9.51, 7.183], [2.25, 3.702, 4.741], [7.922, 0.618, 6.009]]}}, "run_times": ["melt and quench on the learned potential PET-MAD-S 1.6 (with VASP's single points, to correct its pressure), 6 runs (100 atoms): 6,679 to 8,645 s each on 4 vCPUs (AMD EPYC).", "r²SCAN+rVV10 relaxation in VASP, 6 runs (100 atoms): 539 to 901 s each on 16 vCPUs (AMD EPYC).", "r²SCAN response to a field in VASP, 4 runs (100 atoms): 999 to 1,650 s each on 16 vCPUs (AMD EPYC, Intel Xeon).", "r²SCAN+rVV10 force constants in VASP, 4 runs (100 atoms): 632 to 1,052 s each on 16 vCPUs (AMD EPYC, Intel Xeon).", "r²SCAN+rVV10 elastic constants in VASP, 6 runs (100 atoms): 1,054 to 1,746 s each on 16 vCPUs (AMD EPYC, Intel Xeon).", "HSE06 levels in VASP, 4 runs (100 atoms): 92 to 203 s each on 16 vCPUs (AMD EPYC, Intel Xeon).", "r²SCAN optical spectrum in VASP, 4 runs (100 atoms): 380 to 734 s each on 16 vCPUs (AMD EPYC, Intel Xeon)."]}